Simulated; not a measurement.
{"formula": "CsNaTiS3", "space_group": "C2/c", "property": "electric field gradients and quadrupole couplings", "method": {"name": "r²SCAN+rVV10", "program": "dft", "known_error": "In our tests on 74 crystals, 83 quadrupole couplings of various elements lay typically 10% from the measured ones, and within 25% four times in five, though small ones can be far off."}, "notes": ["The gradients are for atoms at rest. Vzz is the tensor's principal value of largest size. A coupling is the size of eQVzz/h, for the isotope's tabulated quadrupole moment Q (Stone, IAEA, INDC(NDS)-0833, 2021). A site's number counts its element's sites in the structure's order.", "The remaining notes are on the crystal's structure and ground state.", "The gap in r²SCAN+rVV10 is typically 20 to 30% too narrow, by our tests."], "values": {"sites": {"Cs": {"Vzz_1e21_V_per_m2": 6.74, "asymmetry": 0.46, "isotope": "133Cs", "quadrupole_coupling_size_MHz": 0.559, "highest_NQR_line_MHz": 0.117}, "Na": {"Vzz_1e21_V_per_m2": -0.31, "asymmetry": 0.66, "Vzz_axis": "at 90° to its shortest bond (to S)", "isotope": "23Na", "quadrupole_coupling_size_MHz": 0.789, "highest_NQR_line_MHz": 0.422}, "Ti": {"Vzz_1e21_V_per_m2": 0.81, "asymmetry": 0.58, "isotope": "49Ti", "quadrupole_coupling_size_MHz": 4.84, "highest_NQR_line_MHz": 1.0}, "S1": {"Vzz_1e21_V_per_m2": -0.68, "asymmetry": 0.61, "isotope": "33S", "quadrupole_coupling_size_MHz": 1.14, "highest_NQR_line_MHz": 0.606}, "S2": {"Vzz_1e21_V_per_m2": -2.05, "asymmetry": 0.77, "isotope": "33S", "quadrupole_coupling_size_MHz": 3.44, "highest_NQR_line_MHz": 1.88}}}, "structure": {"cell": {"a": 7.133, "b": 13.067, "c": 6.745, "beta": 95.74}, "sites": [["Cs", "4e", 0, 0.2389, 0.25], ["Na", "4e", 0, 0.9273, 0.25], ["Ti", "4e", 0, 0.5509, 0.25], ["S", "4e", 0, 0.7187, 0.25], ["S", "8f", 0.2218, 0.479, 0.4977]], "relaxed_in": "r²SCAN+rVV10", "starting_structure": "a calculated one, made by putting other elements into a structure from the Materials Project or the Crystallography Open Database and relaxing it with the learned potential PET-OMat"}, "ground_state": {"method": "r²SCAN+rVV10", "program": "dft", "energy_above_hull_meV_per_atom": 4, "magnetic_order": "none"}, "run_times": {"this_property": ["r²SCAN+rVV10 single point with electric field gradients (12 atoms, 128 k-points): 20 s on 16 vCPUs (Intel Xeon)."]}}